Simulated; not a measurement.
{"formula": "AgV2F12", "space_group": "P-1", "property": "electronic permittivity and Born charges", "method": {"name": "HSE06 perturbation theory, with the ions held, on the structure from r²SCAN+rVV10, in its magnetic order", "program": "dft", "known_error": "In our tests of HSE06 on 15 magnetic insulators, beside four in which it gave no value or didn't finish, the electronic permittivity was typically 6% from the measured one, and no crystal's mean error was much over 10%, except in two compounds of Eu, whose values were 20 and 51% too high, but no tested crystal was made of layers or chains or had a moment on a 4d or 5d metal."}, "notes": ["The indices and the reflectance, at normal incidence, hold well below the gap and above the vibrations, and the polarisability is by Clausius and Mossotti's relation. A single permittivity is a mean over directions, and the single index and the reflectance follow from the mean electronic permittivity. The principal indices are listed lowest first, and the birefringence is their spread.", "Tensors have x along a and y in the plane of a and b, and a Born tensor is that of the atom at its site's listed position, with a row for each direction of the field. An element's sites are numbered in the structure's order.", "The structure's stability wasn't tested in HSE06.", "The remaining notes are on the crystal's structure and ground state.", "Without a U, the gap in r²SCAN+rVV10 of a compound with moments on an open d shell can be several times too narrow.", "r²SCAN+rVV10 can choose the wrong magnetic order, or give one to a crystal that really has none."], "caution": "Some of these results are doubtful; see the notes after them.", "values": {"electronic_permittivity": 2.77, "refractive_index": 1.66, "principal_refractive_indices": [1.59, 1.689, 1.71], "birefringence": 0.119, "reflectance_below_the_gap": 0.062, "electronic_polarisability_Å3_per_formula_unit": 17.0, "electronic_permittivity_tensor": [[2.74, 0.08, -0.15], [0.08, 2.89, 0.06], [-0.15, 0.06, 2.68]], "born_charges_e": [{"site": "Ag", "mean": 2.51, "tensor": [[2.36, 0.26, -0.07], [0.15, 3.03, 0.14], [-0.69, 0.13, 2.15]]}, {"site": "V", "mean": 5.16, "tensor": [[5.07, 0.02, -0.66], [0.37, 5.23, -0.06], [0.2, 0.15, 5.19]]}, {"site": "F1", "mean": -0.91, "tensor": [[-1.29, 0.64, 0.07], [0.59, -0.95, -0.05], [-0.09, 0.04, -0.47]]}, {"site": "F2", "mean": -0.9, "tensor": [[-0.7, -0.47, -0.22], [-0.51, -1.19, -0.43], [-0.39, -0.62, -0.82]]}, {"site": "F3", "mean": -1.24, "tensor": [[-1.15, -0.61, 0.86], [-0.62, -1.06, 0.87], [0.59, 0.6, -1.5]]}, {"site": "F4", "mean": -0.95, "tensor": [[-0.65, -0.25, 0.54], [-0.24, -0.65, 0.4], [0.53, 0.53, -1.55]]}, {"site": "F5", "mean": -1.26, "tensor": [[-0.68, -0.27, -0.18], [-0.36, -1.89, -1.09], [-0.24, -0.9, -1.21]]}, {"site": "F6", "mean": -1.16, "tensor": [[-1.77, 0.82, -0.38], [0.69, -1.0, 0.29], [-0.26, 0.14, -0.72]]}]}, "structure": {"cell": {"a": 4.873, "b": 5.241, "c": 8.583, "alpha": 75.7, "beta": 87.54, "gamma": 64.85}, "sites": [["Ag", "1a", 0, 0, 0], ["V", "2i", 0.2379, 0.5244, 0.7252], ["F", "2i", 0.1464, 0.2603, 0.2699], ["F", "2i", 0.1914, 0.2914, 0.6307], ["F", "2i", 0.213, 0.2792, 0.9258], ["F", "2i", 0.2841, 0.7528, 0.5564], ["F", "2i", 0.2956, 0.7362, 0.8612], ["F", "2i", 0.3637, 0.6854, 0.2349]], "relaxed_in": "r²SCAN+rVV10", "starting_structure": "a guess, made by putting other elements into another crystal's structure, and relaxing or resizing it with learned potentials"}, "ground_state": {"method": "r²SCAN+rVV10", "program": "dft", "energy_above_hull_meV_per_atom": 0, "magnetic_order": "ferromagnetic", "kind_of_order_is_decided_in_this_method": false}, "notes_on_the_results": {"notes": ["Light that passes straight through the layers has indices of 1.642 and 1.710, which differ by 0.068.", "Where the gap without exact exchange is narrow or closed, as it is here, HSE06's electronic permittivity can be far off.", "The remaining notes are on the crystal's structure and ground state.", "The magnetic order is undecided, since the lowest states are too close to rank with confidence."]}, "run_times": {"this_property": ["HSE06 single point (15 atoms, 48 k-points, spin-polarised): 84 s on 16 vCPUs (Intel Xeon).", "HSE06 DFPT permittivity and Born charges with their ground state (15 atoms, 48 k-points, further k-points of its own for the field's response, spin-polarised): 12 min on 32 vCPUs (Intel Xeon).", "Together these used 7.0 vCPU-hours."]}}